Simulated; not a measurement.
{"formula": "Y3FeO6", "space_group": "Cmc2_1", "property": "magnetic ground state among collinear orders", "method": {"name": "r²SCAN+U (U = 2.5 eV on Fe)", "program": "dft", "known_error": "On oxides and halides with a U in our tests, it told rightly whether a magnet has a net moment or is an antiferromagnet in 158 of 184, missed measured ordered moments by 0.3 μB on average, and gave an order to 10 of 11 that really have none. Its competing phases and elements may have used one too. Put on one zero, their energies agreed within 0.13 meV per atom in nine of ten, but about one magnetic run in fifty ended in another state."}, "notes": ["The moments are spins alone, and a site's is that within a sphere whose radius is about 0.4 of its atom's shortest bond.", "A label such as O1 counts that element's sites, in the structure's order.", "In our tests on oxides, the gap in r²SCAN with a U missed measured ones by 0.5 eV on average, and was about as often too wide as too narrow."], "caution": "Some of these results are doubtful; see the notes after them.", "values": {"magnetic_order": "ferromagnetic", "kind_of_order_is_decided_in_this_method": true, "net_moment_μB_per_formula_unit": 5.0, "magnetisation_T": 0.44, "site_moments_μB": {"Fe": 3.73, "O1": 0.14, "O2": 0.18, "O3": 0.18}, "list_of_orders": [{"order": "parallel spins", "energy_meV_per_magnetic_atom": 0}, {"order": "spins opposed in none of the Fe–Fe pairs at 5.06 Å, half at 5.34 Å and all at 7.35 Å", "energy_meV_per_magnetic_atom": 1.0}, {"order": "spins opposed in none of the Fe–Fe pairs at 5.06 Å, half at 5.34 Å and none at 7.35 Å", "energy_meV_per_magnetic_atom": 1.0}, {"order": "spins opposed in none of the Fe–Fe pairs at 5.06 Å, all at 5.34 Å and none at 7.35 Å", "energy_meV_per_magnetic_atom": 2.1}, {"order": "spins opposed in all of the Fe–Fe pairs at 5.06 Å, none at 5.34 Å and all at 7.35 Å", "energy_meV_per_magnetic_atom": 2.1}]}, "structure": {"cell": {"a": 8.841, "b": 11.089, "c": 5.436}, "sites": [["Y", "4a", 0, 0.1024, 0], ["Y", "8b", 0.1932, 0.3946, 0.0464], ["Fe", "4a", 0, 0.3077, 0.5762], ["O", "4a", 0, 0.2839, 0.233], ["O", "4a", 0, 0.4611, 0.733], ["O", "8b", 0.1582, 0.236, 0.758], ["O", "8b", 0.1607, 0.0166, 0.2734]], "relaxed_in": "r²SCAN+U (U = 2.5 eV on Fe)", "starting_structure": "a calculated one from the Alexandria database"}, "ground_state": {"method": "r²SCAN+U", "program": "dft", "energy_above_hull_meV_per_atom": 16}, "notes_on_the_results": {"notes": ["By their coarse meshes of k-points, the list's energies can be several meV off.", "This is the lowest state found from 11 collinear starts. The list's distances and energies, per Fe, are from rougher runs with fewer k-points, on the structure relaxed from parallel spins. With the full k-points, and relaxed only where that promised a gain, the best other state lies 1.0 meV per Fe higher. The list leaves out further states, from +2.8 up."]}}